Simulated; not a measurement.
{"formula": "RbKPdH2", "space_group": "I4mm", "property": "orbital make-up of the electronic states", "method": {"name": "r²SCAN, with Löwdin's projections of the states", "program": "our DFT code", "known_error": "In our tests on 61 crystals, our DFT code and VASP agreed within 0.05 eV on a centre and 1 point on a share nine times in ten, but another choice of orbitals often changes a share by 10 to 60% of itself, and typically moves a centre by 0.1 eV, or by 0.3 for an early metal's d and 0.7 for a metal's p."}, "notes": ["Our DFT code projects the states on free atoms' orbitals, made orthogonal by Löwdin's method, and our own script averages over energy, so counts and shares are approximate.", "A shell's centre is the mean energy of the middle 80% of its filled states, over all its element's atoms, and its marks are the means around their 10% and 90% points. Its count includes its share of the bonds, so a formally empty shell has one too.", "Energies are from the valence-band top, and states are counted down to −12 eV, or −17 for Rb 4p and K 3p. A shell may have gaps between its marks, so its centre is a mean and needn't be a level. Weight in a distant band can pull a mark far out, and the centre too.", "The shares of the highest filled and the lowest empty state are means over any states that are degenerate with them. Those within 0.3 eV can differ, since a flatter band nearby can outweigh that state.", "These states are calculated without spin–orbit coupling, which would split Rb 4p.", "The remaining notes are on the crystal's structure and ground state.", "The gap in r²SCAN is typically 20 to 30% too narrow, by our tests."], "caution": "Some of these results are doubtful; see the notes after them.", "structure": {"cell": {"a": 4.209, "c": 12.553}, "sites": [["Rb", "2a", 0, 0, 0], ["K", "2a", 0, 0, 0.2697], ["Pd", "2a", 0, 0, 0.6383], ["H", "2a", 0, 0, 0.5023], ["H", "2a", 0, 0, 0.7718]], "relaxed_in": "r²SCAN", "starting_structure": "a calculated one from the Open Quantum Materials Database"}, "values": {"filled_shells": {"Rb 4p": {"electrons_per_atom": 6.0, "centre_eV": -11.74, "lower_mark_eV": -11.8, "upper_mark_eV": -11.6}, "K 3p": {"electrons_per_atom": 6.0, "centre_eV": -14.66, "lower_mark_eV": -14.8, "upper_mark_eV": -14.6}, "Pd 4d": {"electrons_per_atom": 9.6, "centre_eV": -1.24, "lower_mark_eV": -2.7, "upper_mark_eV": -0.8}, "H 1s": {"electrons_per_atom": 1.4, "centre_eV": -3.23, "lower_mark_eV": -4.9, "upper_mark_eV": -2.1}}, "shares_within_0.3_eV_of_the_valence_band_top_percent": {"Pd 4d": 56, "H 1s": 10, "the rest": 34}, "shares_within_0.3_eV_of_the_conduction_band_bottom_percent": {"H 1s": 2, "Pd 4d": 2, "the rest": 96}, "shares_of_the_highest_filled_state_percent": {"Pd 4d": 55, "H 1s": 14, "the rest": 31}, "shares_of_the_lowest_empty_state_percent": {"Pd 4d": 1, "the rest": 99}}, "ground_state": {"method": "r²SCAN", "program": "our DFT code", "energy_above_hull_meV_per_atom": 6, "magnetic_order": "none"}, "notes_on_the_results": {"notes": ["The highest energy at which Rb 4p holds most of the states is −11.48 eV, and the next band begins 6.20 eV above that. The highest energy at which K 3p holds most of the states is −14.53 eV, and the next band begins 2.60 eV above that.", "The rest of the states lies in shells that aren't named, such as most elements' outer s, or in no orbital, as between the atoms. At the conduction-band bottom it is so large that the named shells are a poor description. Most metals' empty p shells aren't projected on, so their neighbours' counts and shares take in part of that weight."]}, "run_times": {"this_property": ["Our DFT code, r²SCAN single point with density of states (5 atoms, 7×7×7 k-mesh, 14×14×14 k-mesh for the density of states): 14 s on 4 vCPUs (AMD EPYC)."]}}